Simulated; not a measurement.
{"formula": "Cu2S", "space_group": "P2_1", "property": "orbital make-up of the electronic states", "method": {"name": "r²SCAN, with Löwdin's projections of the states", "program": "our DFT code", "known_error": "In our tests on 61 crystals, our DFT code and VASP agreed within 0.05 eV on a centre and 1 point on a share nine times in ten, but another choice of orbitals often changes a share by 10 to 60% of itself, and typically moves a centre by 0.1 eV, or by 0.3 for an early metal's d and 0.7 for a metal's p."}, "notes": ["Our DFT code projects the states on free atoms' orbitals, made orthogonal by Löwdin's method, and our own script averages over energy, so counts and shares are approximate.", "A shell's centre is the mean energy of the middle 80% of its filled states, over all its element's atoms, and its marks are the means around their 10% and 90% points. Its count includes its share of the bonds, so a formally empty shell has one too.", "Energies are from the Fermi level, and states are counted down to −12 eV, or −17 for S 3p. A shell may have gaps between its marks, so its centre is a mean and needn't be a level. Weight in a distant band can pull a mark far out, and the centre too.", "Densities of states are of both spins, and are converged to about 5%, except beside narrow peaks and in dips. Those at the Fermi level are averaged over about 0.1 eV, so beside a steep edge they take in its tail.", "The rest of the states lies in shells that aren't named, such as most elements' outer s, or in no orbital, as between the atoms. Most metals' empty p shells aren't projected on, so their neighbours' counts and shares take in part of that weight.", "The remaining notes are on the crystal's structure and ground state.", "r²SCAN puts Cu's and Ag's filled d levels too high, so such a compound's gap is typically 0.6 to 1.1 eV too narrow, and can close."], "caution": "Some of these results are doubtful; see the notes after them.", "structure": {"cell": {"a": 3.968, "b": 5.069, "c": 4.957, "beta": 100.2}, "sites": [["Cu", "2a", 0.0132, 0, 0.4613], ["Cu", "2a", 0.1097, 0.8574, 0.9832], ["S", "2a", 0.3111, 0.2188, 0.7975]], "relaxed_in": "r²SCAN", "starting_structure": "a calculated one from the Alexandria database"}, "values": {"filled_shells": {"Cu 3d": {"electrons_per_atom": 9.7, "centre_eV": -2.42, "lower_mark_eV": -4.0, "upper_mark_eV": -1.3}, "S 3p": {"electrons_per_atom": 4.9, "centre_eV": -4.39, "lower_mark_eV": -6.5, "upper_mark_eV": -0.8}}, "states_at_the_fermi_level_per_eV_per_atom": 0.014, "mean_states_per_eV_per_atom_in_ranges_from_the_fermi_level": {"−1.5 to 0 eV": 0.8, "−0.3 to 0 eV": 0.31, "0 to 0.3 eV": 0.006, "0 to 1.5 eV": 0.048}, "shares_at_the_fermi_level_percent": {"Cu 3d": 54, "S 3p": 35, "the rest": 11}, "states_at_the_fermi_level_per_eV_per_atom_of_its_element": {"Cu 3d": 0.011, "S 3p": 0.015}}, "ground_state": {"method": "r²SCAN", "program": "our DFT code", "energy_above_hull_meV_per_atom": 34, "magnetic_order": "none"}, "notes_on_the_results": {"notes": ["Averaged over about 0.1 eV, the curve that gives the ranges' means has 0.054 at its own Fermi level, so the figures at the Fermi level depend much on how the states are smeared and sampled.", "Within 1.5 eV of the Fermi level the density of states, per eV and atom and averaged over about 0.1 eV, is highest (1.51) at the lower end of that range. Within 1.5 eV of the Fermi level it is lowest (0.005) at +0.15 eV.", "The remaining notes are on the crystal's structure and ground state.", "Another structure of this formula, one from the Materials Project in space group P2_1/c, lies 15 meV per atom below the crystal.", "Another structure of this formula, one from the Materials Project in space group P4_32_12, lies 9 meV per atom below the crystal."]}, "run_times": {"this_property": ["Our DFT code, r²SCAN single point with density of states (6 atoms, 441 k-points, 3,094-point k-mesh for the density of states): 88 s on 16 vCPUs (Intel Xeon)."]}}